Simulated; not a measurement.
{"formula": "NdTl", "space_group": "Pm-3m", "property": "orbital make-up of the electronic states", "method": {"name": "r²SCAN, with Löwdin's projections of the states", "program": "our DFT code", "known_error": "In our tests on 61 crystals, our DFT code and VASP agreed within 0.05 eV on a centre and 1 point on a share nine times in ten, but another choice of orbitals often changes a share by 10 to 60% of itself, and typically moves a centre by 0.1 eV, or by 0.3 for an early metal's d and 0.7 for a metal's p."}, "notes": ["Our DFT code projects the states on free atoms' orbitals, made orthogonal by Löwdin's method, and our own script averages over energy, so counts and shares are approximate.", "A shell's centre is the mean energy of the middle 80% of its filled states, over all its element's atoms, and its marks are the means around their 10% and 90% points. Its count includes its share of the bonds, so a formally empty shell has one too.", "Energies are from the Fermi level, and states are counted down to −17 eV. A shell may have gaps between its marks, so its centre is a mean and needn't be a level. Weight in a distant band can pull a mark far out, and the centre too.", "Densities of states are of both spins, and are converged to about 5%, except beside narrow peaks and in dips. Those at the Fermi level are averaged over about 0.1 eV, so beside a steep edge they take in its tail.", "The rest of the states lies in shells that aren't named, such as most elements' outer s, or in no orbital, as between the atoms. Most metals' empty p shells aren't projected on, so their neighbours' counts and shares take in part of that weight.", "The d shell of Nd is wide enough to take in part of the neighbours' states, so its weight in the filled states and at the Fermi level can be too high.", "These states are calculated without spin–orbit coupling, which would split Tl 6p.", "The remaining notes are on the crystal's structure and ground state.", "Nd is calculated as trivalent, with its 4f electrons held in the core, so their moment and levels are left out. Its PAW file is pslibrary's, regenerated with an added f projector that was set by agreement with VASP.", "The ground state's values with spin–orbit coupling are our DFT code's without it, plus the changes that VASP finds in r²SCAN, since our DFT code can't add it with our PAW files that hold 4f electrons in the core."], "values": {"filled_shells": {"Nd 5d": {"electrons_per_atom": 2.2, "centre_eV": -1.73, "lower_mark_eV": -6.7, "upper_mark_eV": -0.2}, "Tl 6s": {"electrons_per_atom": 1.4, "centre_eV": -6.76, "lower_mark_eV": -7.7, "upper_mark_eV": -4.8}, "Tl 6p": {"electrons_per_atom": 2.0, "centre_eV": -1.61, "lower_mark_eV": -4.4, "upper_mark_eV": -0.4}}, "states_at_the_fermi_level_per_eV_per_atom": 0.61, "mean_states_per_eV_per_atom_in_ranges_from_the_fermi_level": {"−1.5 to 0 eV": 0.72, "−0.3 to 0 eV": 0.91, "0 to 0.3 eV": 0.29, "0 to 1.5 eV": 0.95}, "shares_at_the_fermi_level_percent": {"Nd 5d": 78, "Tl 6p": 18, "Tl 6s": 3, "the rest": 2}, "states_at_the_fermi_level_per_eV_per_atom_of_its_element": {"Nd 5d": 0.94, "Tl 6s": 0.031, "Tl 6p": 0.21}}, "structure": {"cell": {"a": 3.886}, "sites": [["Nd", "1a", 0, 0, 0], ["Tl", "1b", 0.5, 0.5, 0.5]], "relaxed_in": "r²SCAN", "starting_structure": "a measured one from the Crystallography Open Database"}, "ground_state": {"method": "r²SCAN", "program": "our DFT code", "energy_above_hull_meV_per_atom": 0, "magnetic_order_without_4f_moments": "none"}, "notes_on_the_results": {"notes": ["Within 1.5 eV of the Fermi level the density of states, per eV and atom and averaged over about 0.1 eV, is highest (1.93) at +0.80 eV. It stays above half of that from +0.58 to +1.38 eV. Within 1.5 eV of the Fermi level it is lowest (0.19) at +0.20 eV."]}, "run_times": {"this_property": ["Our DFT code, r²SCAN single point with density of states (2 atoms, 9×9×9 k-mesh, 17×17×17 k-mesh for the density of states): 6 s on 4 vCPUs (AMD EPYC)."]}}